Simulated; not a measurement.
{"formula": "Zn3InGaO6", "space_group": "R3m", "property": "infrared spectrum", "method": {"name": "r²SCAN, from the harmonic vibrations at Γ and the Born charges", "program": "dft", "known_error": "In our tests of r²SCAN on 200 measured infrared and Raman lines of 41 crystals, half of the frequencies were within 1.6% and nine in ten within 7%, soft ones worst, but no intensity was compared with a measurement."}, "notes": ["By symmetry, the optical modes are 10A1 + 10E, seen in both Raman and infrared spectra.", "Only a few kinds of bond are examined in naming a mode's motion, so it may also stretch others.", "The lines are at their harmonic, transverse frequencies. Stability away from Γ wasn't calculated. Intensities are areas, averaged over directions and for a mole of the formula as it's written. A relative one has the largest as 100. Brackets give the direction of the field that is absorbed. Only the main shares of the kinetic energy are given.", "The remaining notes are on the crystal's structure and ground state.", "The gap of an oxide of Zn, Cd, In or tetravalent Sn in r²SCAN is often half the real one."], "caution": "Some of these results are doubtful; see the notes after them.", "structure": {"cell": {"a": 3.288, "c": 41.393}, "sites": [["Zn", "3a", 0, 0, 0], ["Zn", "3a", 0, 0, 0.1243], ["Zn", "3a", 0, 0, 0.5197], ["In", "3a", 0, 0, 0.2599], ["Ga", "3a", 0, 0, 0.3955], ["O", "3a", 0, 0, 0.0624], ["O", "3a", 0, 0, 0.1719], ["O", "3a", 0, 0, 0.3481], ["O", "3a", 0, 0, 0.4431], ["O", "3a", 0, 0, 0.5671], ["O", "3a", 0, 0, 0.9528]], "relaxed_in": "r²SCAN", "starting_structure": "a calculated one from the Materials Project"}, "values": {"infrared_active_lines": 20, "strongest_line_cm-1": 350, "its_intensity_km_per_mol": 1647, "total_intensity_km_per_mol": 6121, "highest_polar_longitudinal_frequency_cm-1": 639, "lines": [{"frequency_cm-1": 54, "symmetry": "E (⊥ c)", "relative_intensity": 0, "raman_active": true, "kinetic_energy": "In 46%, Zn 22%, O 18%"}, {"frequency_cm-1": 69, "symmetry": "E (⊥ c)", "relative_intensity": 0, "raman_active": true, "kinetic_energy": "Zn 73%, O 16%"}, {"frequency_cm-1": 100, "symmetry": "E (⊥ c)", "relative_intensity": 0, "raman_active": true, "kinetic_energy": "Zn 86%"}, {"frequency_cm-1": 133, "symmetry": "A1 (∥ c)", "relative_intensity": 3, "raman_active": true, "kinetic_energy": "In 36%, Ga 25%, O 23%"}, {"frequency_cm-1": 146, "symmetry": "E (⊥ c)", "relative_intensity": 0, "raman_active": true, "kinetic_energy": "Ga 53%, Zn 38%"}, {"frequency_cm-1": 162, "symmetry": "A1 (∥ c)", "relative_intensity": 0, "raman_active": true, "kinetic_energy": "Zn 76%, O 15%"}, {"frequency_cm-1": 242, "symmetry": "A1 (∥ c)", "relative_intensity": 6, "raman_active": true, "kinetic_energy": "Zn 69%"}, {"frequency_cm-1": 251, "symmetry": "A1 (∥ c)", "relative_intensity": 0, "raman_active": true, "kinetic_energy": "Zn 72%, In 26%"}, {"frequency_cm-1": 342, "symmetry": "E (⊥ c)", "relative_intensity": 6, "raman_active": true, "kinetic_energy": "O 98%"}, {"frequency_cm-1": 350, "symmetry": "E (⊥ c)", "relative_intensity": 100, "raman_active": true, "kinetic_energy": "O 82%, In 17%"}, {"frequency_cm-1": 358, "symmetry": "A1 (∥ c)", "relative_intensity": 90, "raman_active": true, "kinetic_energy": "O 66%, Ga 31%"}, {"frequency_cm-1": 388, "symmetry": "E (⊥ c)", "relative_intensity": 37, "raman_active": true, "kinetic_energy": "O 84%, Zn 15%", "motion": "stretches Zn–O"}, {"frequency_cm-1": 417, "symmetry": "E (⊥ c)", "relative_intensity": 45, "raman_active": true, "kinetic_energy": "O 87%", "motion": "stretches Zn–O"}, {"frequency_cm-1": 424, "symmetry": "E (⊥ c)", "relative_intensity": 21, "raman_active": true, "kinetic_energy": "O 87%", "motion": "stretches Zn–O"}, {"frequency_cm-1": 485, "symmetry": "A1 (∥ c)", "relative_intensity": 25, "raman_active": true, "kinetic_energy": "O 93%"}, {"frequency_cm-1": 559, "symmetry": "A1 (∥ c)", "relative_intensity": 1, "raman_active": true, "kinetic_energy": "O 97%", "motion": "stretches Ga–O and Zn–O"}, {"frequency_cm-1": 573, "symmetry": "A1 (∥ c)", "relative_intensity": 2, "raman_active": true, "kinetic_energy": "O 89%", "motion": "stretches Zn–O and Ga–O"}, {"frequency_cm-1": 579, "symmetry": "E (⊥ c)", "relative_intensity": 31, "raman_active": true, "kinetic_energy": "O 87%", "motion": "stretches Ga–O"}, {"frequency_cm-1": 621, "symmetry": "A1 (∥ c)", "relative_intensity": 1, "raman_active": true, "kinetic_energy": "O 88%", "motion": "stretches Zn–O"}, {"frequency_cm-1": 638, "symmetry": "A1 (∥ c)", "relative_intensity": 0, "raman_active": true, "kinetic_energy": "O 94%", "motion": "stretches Zn–O"}]}, "ground_state": {"method": "r²SCAN", "program": "dft", "energy_above_hull_meV_per_atom": 14, "magnetic_order": "none"}, "notes_on_the_results": {"notes": ["The second strongest line, at 358 cm⁻¹, is 90% as strong as the strongest, so a small error could make them change places.", "The Born charges, as means over directions and each element's atoms, are 2.15 for Zn, 3.14 for In, 3.02 for Ga and −2.10 for O."]}, "run_times": {"this_property": ["r²SCAN DFPT Γ-point phonons, permittivity and Born charges with their ground state (11 atoms, 128 k-points, further k-points of its own for the field's response): 62 s on 16 vCPUs (AMD EPYC)."]}}